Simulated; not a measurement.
{"formula": "Rb3SrPb2F9", "space_group": "P-3m1", "property": "relaxed structure and formation energy", "method": {"name": "r²SCAN", "program": "dft", "known_error": "On oxides and halides in our tests, it missed measured formation enthalpies by 0.07 eV per atom and volumes by 1% on average. Its competing phases and elements may have used any of our builds. Put on one zero, their energies agreed within 0.13 meV per atom in nine of ten, but about one magnetic run in fifty ended in another state."}, "notes": ["The values with spin–orbit coupling rest on a further run, with no atom moved. All the others leave it out. In our tests on four compounds of Pb, formation energies lay 0.12 eV per atom below measured enthalpies on average without the coupling, and 0.03 below with it.", "The hull is built from a list of measured and predicted phases of these elements, in the same method. Most of those were relaxed by a learned potential and then loosely by DFT, which in a few left the potential's cell as it was.", "Without spin–orbit coupling, which lowers free atoms of Tl, Pb, Bi and Po, the cohesive energy is too high.", "A label such as Rb1 counts that element's sites, in the structure's order.", "The formation energy is relative to bcc Rb, fcc Sr (ferromagnetic in r²SCAN, unlike the real metal; the moments lower that metal by about 8 meV per Sr atom), fcc Pb and F₂ molecules.", "Our list of phases has no other structure of this formula, so none was compared.", "Without spin–orbit coupling, the gap in r²SCAN of a halide of Tl or Pb is typically about 10% too narrow.", "With spin–orbit coupling a gap in r²SCAN is usually too narrow, so it needn't be nearer the real one than the gap without."], "values": {"formation_energy_eV_per_atom": -2.964, "energy_above_hull_meV_per_atom": 73, "cohesive_energy_eV_per_atom": 4.14, "band_gap_eV": 4.19, "gap_is_direct": true, "least_direct_gap_eV": 4.19, "density_g_per_cm3": 4.7, "volume_Å3_per_atom": 21.9, "magnetic_order": "none", "formation_energy_with_spin_orbit_eV_per_atom": -2.916, "band_gap_with_spin_orbit_eV": 3.67, "least_direct_gap_with_spin_orbit_eV": 3.67, "dimensions_of_bonding": 3, "is_polar": false, "nearest_neighbours_Å": {"Pb–F": 2.37, "Sr–F": 2.37, "Rb–F": 3.01}, "neighbours": {"Rb1": "12 F (6 at 3.25 and 6 at 3.36 Å) [RbF₁₂ cuboctahedron]", "Rb2": "9 F (3 at 3.01 and 6 at 3.39 Å) [3 more F at 3.96 Å]", "Sr": "6 F at 2.37 Å [SrF₆ octahedron, angles 84 to 96°]", "Pb": "6 F (3 at 2.37 and 3 at 2.45 Å) [PbF₆ octahedron, angles 87 to 97°]", "F1": "2 Pb at 2.45 Å (180° apart) and 4 Rb (2 at 3.01 and 2 at 3.36 Å)", "F2": "1 Pb at 2.37 Å, 1 Sr at 2.37 Å and 3 Rb (1 at 3.25 and 2 at 3.39 Å)"}, "shortest_distances_of_other_pairs_Å": {"Rb–Pb": 3.79}, "lowest_mixture_of_other_formulas": [{"formula": "RbPbF3", "space_group": "Pnma", "share_of_atoms": 0.5, "formation_energy_eV_per_atom": -2.706, "structure_is_by_analogy": true}, {"formula": "Rb3PbF5", "space_group": "Pnma", "share_of_atoms": 0.3, "formation_energy_eV_per_atom": -2.786, "structure_is_by_analogy": true}, {"formula": "SrF2", "space_group": "Fm-3m", "share_of_atoms": 0.2, "formation_energy_eV_per_atom": -4.24, "structure_is_from": "the Materials Project"}], "energy_above_that_mixture_meV_per_atom": 73}, "structure": {"cell": {"a": 6.728, "c": 8.38}, "sites": [["Rb", "1a", 0, 0, 0], ["Rb", "2d", "1/3", "2/3", 0.2743], ["Sr", "1b", 0, 0, 0.5], ["Pb", "2d", "1/3", "2/3", 0.8219], ["F", "3e", 0.5, 0, 0], ["F", "6i", 0.1576, 0.8424, 0.6793]], "relaxed_in": "r²SCAN", "before_relaxation": {"source": "a calculated one from the Alexandria database", "space_group": "P-3m1", "cell": {"a": 6.83, "c": 8.429}, "sites": [["Rb", "1a", 0, 0, 0], ["Rb", "2d", "1/3", "2/3", 0.2874], ["Sr", "1b", 0, 0, 0.5], ["Pb", "2d", "1/3", "2/3", 0.8235], ["F", "3e", 0.5, 0, 0], ["F", "6i", 0.1601, 0.8399, 0.6744]]}}, "notes_on_the_results": {"notes": ["DFT reaches this structure both by itself and after a learned potential has taken the relaxation's first steps. No distortion of lower symmetry was looked for, except any that an order of spins or orbitals brings, so the crystal may be unstable against one.", "Through its 6 F, Sr shares corners with 6 Pb. Through its 6 F, Pb shares corners with 3 Sr and 3 Pb (Pb–F–Pb 180°). That count leaves out Rb.", "No moments survive from a start with parallel spins.", "The band gap is direct, at Γ."]}, "run_times": {"relaxation_and_ground_state": ["The learned potential PET-MAD, first guess at the structure, which DFT may not use (15 atoms): 7 s on 4 vCPUs (AMD EPYC).", "r²SCAN single point, 4 runs (15 atoms): from 10 s (18 k-points) to 13 s (144 k-points) on 4 vCPUs (Intel Xeon), summing to 45 s.", "r²SCAN relaxation, 2 runs (15 atoms, 5 steps): 11 s (36 k-points) and 16 s (18 k-points) on 4 vCPUs (Intel Xeon).", "r²SCAN single point with band energies, 2 runs (15 atoms, 36 k-points): 10 s (bands at 3 k-points) and 11 s (bands at 24 k-points) on 4 vCPUs (Intel Xeon).", "r²SCAN+SOC single point with band energies, 2 runs (15 atoms, 18 k-points): 7 s (bands at 7 k-points) and 10 s (with a search for the band edges over many further k-points) on 16 vCPUs (Intel Xeon).", "Together these used 11 vCPU-minutes."]}}